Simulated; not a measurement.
{"formula": "MgCdS2", "space_group": "P3m1", "property": "electronic permittivity and Born charges", "method": {"name": "HSE06 perturbation theory, with the ions held, on the structure from r²SCAN", "program": "dft", "known_error": "In our tests of HSE06 on 19 crystals without moments, the electronic permittivity was typically 2% from the measured one, and at worst 35% too low."}, "notes": ["The indices and the reflectance, at normal incidence, hold well below the gap and above the vibrations, and the polarisability is by Clausius and Mossotti's relation. A single permittivity is a mean over directions, and the single index and the reflectance follow from the mean electronic permittivity. The principal indices are listed lowest first, and the birefringence is their spread.", "Tensors have x along a and y in the plane of a and b, and a Born tensor is that of the atom at its site's listed position, with a row for each direction of the field. An element's sites are numbered in the structure's order.", "The structure's stability wasn't tested in HSE06.", "The remaining notes are on the crystal's structure and ground state.", "The gap in r²SCAN is typically 20 to 30% too narrow, by our tests."], "structure": {"cell": {"a": 4.093, "c": 6.627}, "sites": [["Mg", "1a", 0, 0, 0], ["Cd", "1b", "1/3", "2/3", 0.4938], ["S", "1a", 0, 0, 0.6296], ["S", "1b", "1/3", "2/3", 0.1094]], "relaxed_in": "r²SCAN", "starting_structure": "a calculated one from the Open Quantum Materials Database"}, "values": {"electronic_permittivity": 4.37, "refractive_index": 2.09, "principal_refractive_indices": [2.087, 2.087, 2.098], "birefringence": 0.011, "reflectance_below_the_gap": 0.125, "electronic_polarisability_Å3_per_formula_unit": 12.1, "electronic_permittivity_tensor": [[4.36, 0, 0], [0, 4.36, 0], [0, 0, 4.4]], "born_charges_e": [{"site": "Mg", "mean": 1.97, "tensor": [[1.89, 0, 0], [0, 1.89, 0], [0, 0, 2.12]]}, {"site": "Cd", "mean": 2.1, "tensor": [[2.13, 0, 0], [0, 2.13, 0], [0, 0, 2.03]]}, {"site": "S1", "mean": -2.11, "tensor": [[-2.13, 0, 0], [0, -2.13, 0], [0, 0, -2.08]]}, {"site": "S2", "mean": -1.95, "tensor": [[-1.89, 0, 0], [0, -1.89, 0], [0, 0, -2.08]]}]}, "ground_state": {"method": "r²SCAN", "program": "dft", "energy_above_hull_meV_per_atom": 16, "magnetic_order": "none"}, "run_times": {"this_property": ["HSE06 single point (4 atoms, 75 k-points): 6 s on 16 vCPUs (AMD EPYC).", "HSE06 DFPT permittivity and Born charges with their ground state (4 atoms, 75 k-points, further k-points of its own for the field's response): 27 s on 16 vCPUs (AMD EPYC).", "Together these used 8.8 vCPU-minutes."]}}